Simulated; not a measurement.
{"formula": "MoSe2", "space_group": "P6_3/mmc", "property": "the elastic constants, and the bulk, shear and Young's moduli", "method": {"name": "small strains, starting from the crystal as relaxed in PBE", "program": "our DFT code", "run_in": "PBE", "as_run": ["Our DFT code strained the relaxed crystal, in PBE."], "by_quantity": ["bulk modulus: PBE, Hill's mean"], "in_general": "The cell is strained slightly along each independent direction, its atoms are relaxed, and the elastic constants are read from the stresses, in the ground state's own method and magnetic order. The moduli are Hill's means for a dense polycrystal at 0 K. They say how a perfect crystal gives at first, and nothing of when it yields or breaks. Our DFT code, VASP or ABINIT gives the forces and stresses, and our own scripts fit the constants to them. Outside our DFT code they also relax the atoms, and they correct VASP's stress for its cutoff."}, "notes": ["Our DFT code strained the relaxed crystal, in PBE."], "caution": "Some of these results are doubtful; see the notes after them.", "values": {"bulk_modulus_in_GPa": 21, "shear_modulus_in_GPa": 15, "Young's_modulus_in_GPa": 36}, "structure": {"cell": {"a": 3.321, "c": 15.133}, "sites": [["Mo", "2c", "1/3", "2/3", 0.25], ["Se", "4f", "1/3", "2/3", 0.6397]], "relaxed_in": "PBE", "starting_structure": "a calculated one from the Materials Project"}, "notes_on_the_results": {"notes": ["Elastic constants in GPa (atoms relaxed under strains of about 1%, x along a and y in the plane of a and b): C₁₁ = 145, C₁₂ = 33.2, C₁₃ = 0.7, C₃₃ = 1.7, C₄₄ = 0.8.", "A polycrystal, by Hill's mean: bulk modulus 20.9 GPa, shear modulus 15.0 GPa, Young's modulus 36.3 GPa, Poisson's ratio 0.21. The crystal is so anisotropic that the mean is only a rough guide, since Reuss's and Voigt's bounds put the bulk modulus between 1.7 and 40.0 GPa and the shear modulus between 1.4 and 28.5 GPa."]}, "run_times": {"this_calculation": ["Our DFT code, PBE relaxation in a fixed cell for the elastic constants, 5 runs (6 atoms, 162 k-points): from 4 s (1 step) to 57 s (4 steps) on 4 vCPUs, summing to 99 s."]}}